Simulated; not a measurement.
{"formula": "NaLiZn2H6", "space_group": "C2/c", "property": "electric field gradients and quadrupole couplings", "method": {"name": "r²SCAN", "program": "dft", "known_error": "In our tests on 74 crystals, 83 quadrupole couplings of various elements lay typically 10% from the measured ones, and within 25% four times in five, though small ones can be far off."}, "notes": ["The gradients are for atoms at rest. Vzz is the tensor's principal value of largest size. A coupling is the size of eQVzz/h, for the isotope's tabulated quadrupole moment Q (Stone, IAEA, INDC(NDS)-0833, 2021). A site's number counts its element's sites in the structure's order.", "Our tests had no ²H.", "The remaining notes are on the crystal's structure and ground state.", "The gap in r²SCAN is typically 20 to 30% too narrow, by our tests."], "values": {"sites": {"Na": {"Vzz_1e21_V_per_m2": 0.47, "asymmetry": 0.45, "Vzz_axis": "at 54° to the line to its nearest atom, an H", "isotope": "23Na", "quadrupole_coupling_size_MHz": 1.19, "highest_NQR_line_MHz": 0.613}, "Li": {"Vzz_1e21_V_per_m2": -0.175, "asymmetry": 0.24, "isotope": "7Li", "quadrupole_coupling_size_MHz": 0.169, "highest_NQR_line_MHz": 0.085}, "Zn": {"Vzz_1e21_V_per_m2": -6.81, "asymmetry": 0.43, "isotope": "67Zn", "quadrupole_coupling_size_MHz": 20.1, "highest_NQR_line_MHz": 5.83}, "H1": {"Vzz_1e21_V_per_m2": 0.78, "asymmetry": 0.08, "isotope": "2H", "quadrupole_coupling_size_MHz": 0.054, "highest_NQR_line_MHz": 0.042}, "H2": {"Vzz_1e21_V_per_m2": 0.9, "asymmetry": 0.36, "isotope": "2H", "quadrupole_coupling_size_MHz": 0.062, "highest_NQR_line_MHz": 0.052}, "H3": {"Vzz_1e21_V_per_m2": 1.02, "asymmetry": 0.23, "isotope": "2H", "quadrupole_coupling_size_MHz": 0.07, "highest_NQR_line_MHz": 0.057}}}, "structure": {"cell": {"a": 10.044, "b": 9.255, "c": 5.482, "beta": 113.38}, "sites": [["Na", "4e", 0, 0.1049, 0.25], ["Li", "4e", 0, 0.7311, 0.25], ["Zn", "8f", 0.2112, 0.4103, 0.1808], ["H", "8f", 0.1142, 0.1049, 0.6899], ["H", "8f", 0.1148, 0.2667, 0.1191], ["H", "8f", 0.1551, 0.5204, 0.3673]], "relaxed_in": "r²SCAN", "starting_structure": "a calculated one from the Alexandria database"}, "ground_state": {"method": "r²SCAN", "program": "dft", "energy_above_hull_meV_per_atom": 30, "magnetic_order": "none"}, "run_times": {"this_property": ["r²SCAN single point with electric field gradients (20 atoms, 168 k-points): 6 s on 16 vCPUs (Intel Xeon)."]}}